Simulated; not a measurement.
{"property": "hyperfine couplings of a paramagnetic defect, as ESR and ENDOR would see them", "host": "wurtzite GaN", "formula": "GaN", "defect": "Fe on a site of Ga next to Sc on a site of Ga", "symbol": "Fe_Ga–Sc_Ga", "charge": 1, "spin_S": "2", "method": "Every coupling is calculated by DFT, and not measured, in the plane-wave PAW program VASP 6.6.1 (a patched build), with the tensors as in Szász, Hornos, Marsman and Gali (Phys. Rev. B 88, 075202). Each is under its method's name: the screened hybrid HSE06; DD-PBE0, an unscreened hybrid with a share of 1/ε∞ = 0.184 of exact exchange (with ε∞ from r²SCAN in our DFT code); the meta-GGA r²SCAN; or the GGA PBEsol. With less exact exchange a trapped carrier tends to spread further. The cell has 156 sites, on r²SCAN's lattice from our DFT code, with the Γ point alone, a cutoff of 405 eV and the PAW files Fe_pv, Ga_d_GW, N and Sc_sv. The starting structure and the spin came from an earlier search over sites, shapes and spins, in r²SCAN and HSE06 in our DFT code. HSE06 relaxed it at that spin, aiming at forces under 0.05 eV/Å. Each method was then made self-consistent at that one structure and spin, from HSE06's orbitals. To show the one k-point's error, which is probably smaller in the hybrids, PBEsol was also run on a 2×2×2 Monkhorst–Pack mesh. The contact term includes VASP's perturbative term for the core's polarisation at Fe, N and Sc, which VASP finds with a GGA's potential in every method. It leaves out the frozen core's polarisation at Ga. No zero-field splitting is given, since this method can't give one for spins on heavier atoms or on separate anions. The calculation is scalar-relativistic, with no spin–orbit coupling, and so has no g shift and no orbital term. It has no vibrations either. Nuclear spins, moments and abundances are from EasySpin's table, after Stone (IAEA INDC(NDS)-0658 and 0650).", "lab_check": "For transition-metal guests' own nuclei, the method missed its check against 28 measured couplings: HSE06's median error in a coupling's size was 39%, with 8 within 30%. DD-PBE0's was 39%, r²SCAN's 51% and PBEsol's 48%. Even the 16 d³ and d⁵ ions of V to Fe, which have little orbital moment, were all too small in size in HSE06, by 30 to 57%. The 5 d⁷ and d⁸ ions of Co, Ni and Cu, whose orbital term is left out, were all too large, by 15 to 216%. For nuclei other than transition-metal guests' own, the method passed its check against 73 measured couplings of 45 centres: HSE06's median error in a coupling's size was 7%, with 65 within 30%. DD-PBE0's was 7%, r²SCAN's 10% and PBEsol's 19%. HSE06's median error in 16 measured quadrupole couplings' sizes was 8%, and 58 of 71 centres had the point group of their source's model. Signs weren't checked, and many of the measured values were read from abstracts or from others' tables. Another 8 measured centres have no finished calculation.", "known_error": "In tests in HSE06 on a few centres, the largest coupling of the atom with the most spin changed by up to 7% in a cell twice as large (5 centres, in SiC, AlN, Si₃N₄ and HfO₂), by up to 3% with a higher cutoff and finer grids (9 centres), and by under 1% when relaxed further (10). In the first two of those tests, weaker couplings changed by up to 11% and 6%. All of those were at the Γ point. For five more centres in smaller cells of InGaZnO₄, In₂O₃ and ZnO, three of them at a mean-value point, the higher cutoff and finer grids changed none by over 4%. In narrower gaps the spin reaches further, and the errors are larger: for Se⁺ in Si, in PBEsol, 512 sites on a mesh changed the nearest Si's coupling by about 20%, and a weaker one by over a factor of two. Each PAW file was tested on a few small radicals or free ions, against all-electron X2C in PySCF in the same functional, with the coupling's operator by our own code. Each isotope below has VASP's error in a for the worst test with s-like spin, and for the worst with pure p or d spin, whose a comes from polarisation alone, where there was such a test. Those errors are percentages of the all-electron HSE06 value, and a positive one lies on the side away from zero. With p or d spin, much of r²SCAN's and PBEsol's difference from HSE06 in a is this error in the core's treatment, so b and the atoms' spins compare the functionals more fairly. The field gradients weren't tested in that way. Quadrupole couplings of B, Zn, Ga, Ge and In may be somewhat off. Searching 61 defects again, with three times the random moves, found a lower state at 7 of their 183 stable charges (4%).", "definitions": "Couplings are for H = S·A·I, with the state's whole spin S, and include the sign of the isotope's magnetic moment. The isotropic part a is the contact term. The axial part b is half of the dipolar principal value of largest size, so an axial tensor has a + 2b along its axis and a − b across it. At g = 2, 28.0 MHz splits a line by 1 mT. Vzz is the electric field gradient's principal value of largest size, and η is |Vxx − Vyy|/|Vzz|. In the methods other than HSE06, b and Vzz are from the principal values whose axes lie nearest to HSE06's. An atom's spin is the net spin, in electrons, of all the space that is nearer to it than to any other atom, so a vacancy's is shared among its neighbours. The parts by angular momentum are those within its PAW sphere, which misses much of a diffuse orbital and can take in some of a neighbour's. Places are in Å from the defect's middle. They and the axes are in the Cartesian frame of the primitive cell below. A small v is a vacancy.", "notes": ["Spin lies in the d shell of Fe. Except in high-spin d⁵ and octahedral d³, the missing orbital term can change its couplings by up to a factor of three, or even their sign."], "structure_in_HSE06": {"in_words": "One Fe lies on a 4-fold site of Ga, with 4 N at 1.87 to 1.94 Å. One Sc lies on a 4-fold site of Ga, with 4 N at 2.04 to 2.13 Å. Those two atoms are 3.20 Å apart.", "atoms_as_element_x_y_z_spin": ["Fe -0.80 -1.38 0.02 3.74", "Sc 0.80 1.38 -0.02 0.00", "N -0.94 0.35 -0.66 0.00", "N -2.36 -2.24 -0.62 -0.11", "N 0.81 -2.26 -0.60 0.16", "N -0.77 -1.36 1.96 0.16", "N 2.51 0.44 -0.63 0.00", "N 0.82 3.34 -0.63 0.00", "N 0.82 1.41 2.04 0.00"]}, "spin_on_all_atoms_by_element": {"HSE06": {"Fe": 3.74, "Ga": 0.13, "N": 0.13, "Sc": 0.0}, "DD-PBE0": {"Fe": 3.61, "Ga": 0.13, "N": 0.26, "Sc": 0.0}, "r²SCAN": {"Fe": 3.51, "Ga": 0.14, "N": 0.34, "Sc": 0.01}, "PBEsol": {"Fe": 3.21, "Ga": 0.17, "N": 0.62, "Sc": 0.01}, "PBEsol on the mesh": {"Fe": 3.18, "Ga": 0.17, "N": 0.64, "Sc": 0.01}}, "isotopes": {"⁵⁷Fe": {"I": "1/2", "γ/2π_MHz/T": 1.379, "natural_abundance_percent": 2.119, "tests_on_radicals": {"with pure d spin": {"all_electron_a_in_HSE06_MHz": -40.0, "VASP's_error_percent": {"HSE06": -3, "r²SCAN": 23, "PBEsol": 2}}}}, "⁴⁵Sc": {"I": "7/2", "γ/2π_MHz/T": 10.359, "Q_barn": -0.22, "natural_abundance_percent": 100.0, "tests_on_radicals": {"with pure d spin": {"all_electron_a_in_HSE06_MHz": -230, "VASP's_error_percent": {"HSE06": 3, "r²SCAN": -24, "PBEsol": 4}}, "with s-like spin": {"all_electron_a_in_HSE06_MHz": 1569, "VASP's_error_percent": {"HSE06": -4, "r²SCAN": 1, "PBEsol": -4}}, "VASP's_error_in_b_in_HSE06_percent": 13}}, "⁶⁹Ga": {"I": "3/2", "γ/2π_MHz/T": 10.248, "Q_barn": 0.171, "natural_abundance_percent": 60.108, "tests_on_radicals": {"with s-like spin": {"all_electron_a_in_HSE06_MHz": 1783, "VASP's_error_percent": {"HSE06": -1, "r²SCAN": -3, "PBEsol": 0}}, "with pure p spin": {"all_electron_a_in_HSE06_MHz": -310, "VASP's_error_percent": {"HSE06": 22, "r²SCAN": 31, "PBEsol": 5}}, "VASP's_error_in_b_in_HSE06_percent": -2}}, "¹⁴N": {"I": "1", "γ/2π_MHz/T": 3.078, "Q_barn": 0.02044, "natural_abundance_percent": 99.632, "tests_on_radicals": {"with s-like spin": {"all_electron_a_in_HSE06_MHz": 127, "VASP's_error_percent": {"HSE06": 2, "r²SCAN": 13, "PBEsol": 5}}, "with pure p spin": {"all_electron_a_in_HSE06_MHz": 26.2, "VASP's_error_percent": {"HSE06": 6, "r²SCAN": 67, "PBEsol": 22}}, "VASP's_error_in_b_in_HSE06_percent": 3}}}, "about_the_shells": "No symmetry was imposed on the runs. The approximate point group has those of the crystal's operations that keep the nearby atoms within 0.07 Å (0.2 Å in a flexible network, if its bonds match), and the main spins and their couplings within 15%, in HSE06 or on a mesh if one was run. Spins and tensors are averaged over it, since the supercell and its k-point often have less symmetry than the defect. Where they split like nuclei by more than that, the group found is too low. A shell is the nuclei of one element that lie about as far from the defect's middle and whose principal values match within about 5% of the largest, by symmetry or by chance. Its values are their mean, and its place, neighbours and axis are those of one of them. Only the defect's own atoms, those with the most spin and the most strongly coupled are given, and none that lies nearly as close to the defect's image in the next cell. The values are for one frozen structure, whose spin can be gathered on fewer atoms than ESR finds. A real centre that hops or tunnels between like distortions shows their average, and one on another of the host's sites may differ.", "approximate_point_group": "C1", "shells": [{"nucleus": "⁵⁷Fe", "count": 1, "role": "the defect's own and the one with the most spin in HSE06", "place_Å": "-0.80 -1.38 0.02", "neighbours": "4 N at 1.87 to 1.94 Å", "spin_on_each_atom": {"HSE06": 3.743, "DD-PBE0": 3.607, "r²SCAN": 3.511, "PBEsol": 3.205, "PBEsol on the mesh": 3.182}, "spin_in_its_sphere_in_HSE06": {"s": 0.02, "p": 0.068, "d": 3.575}, "isotropic_a_MHz": {"HSE06": -13.8, "DD-PBE0": -13.5, "r²SCAN": -10.4, "PBEsol": -11.3, "PBEsol on the mesh": -11.2}, "core's_part_of_a_in_HSE06_MHz": -30.8, "axial_b_MHz": {"HSE06": 2.03, "DD-PBE0": 2.33, "r²SCAN": 2.32, "PBEsol": 2.89, "PBEsol on the mesh": 3.0}, "principal_values_in_HSE06_MHz": [-17.6, -14.1, -9.77]}, {"nucleus": "⁴⁵Sc", "count": 1, "role": "the defect's own", "place_Å": "0.80 1.38 -0.02", "from_the_nearest_atom_with_the_most_spin_Å": 3.2, "neighbours": "4 N at 2.04 to 2.13 Å", "spin_on_each_atom": {"HSE06": 0.002, "DD-PBE0": 0.004, "r²SCAN": 0.008, "PBEsol": 0.013, "PBEsol on the mesh": 0.013}, "spin_in_its_sphere_in_HSE06": {"s": 0.001, "p": -0.001, "d": 0.001}, "isotropic_a_MHz": {"HSE06": 2.2, "DD-PBE0": 3.02, "r²SCAN": 4.28, "PBEsol": 5.59, "PBEsol on the mesh": 4.99}, "core's_part_of_a_in_HSE06_MHz": -0.01, "axial_b_MHz": {"HSE06": 0.72, "DD-PBE0": 0.69, "r²SCAN": 0.62, "PBEsol": 0.73, "PBEsol on the mesh": 0.76}, "principal_values_in_HSE06_MHz": [3.64, 2.15, 0.8], "quadrupole_coupling_eQVzz/h_MHz": {"HSE06": -7.86, "DD-PBE0": -7.78, "r²SCAN": -7.15, "PBEsol": -7.51, "PBEsol on the mesh": -7.69}, "η_in_HSE06": 0.6}, {"nucleus": "⁶⁹Ga", "count": 1, "place_Å": "-2.34 -4.14 0.06", "from_the_nearest_atom_with_the_most_spin_Å": 3.15, "neighbours": "4 N at 1.93 to 2.01 Å", "spin_on_each_atom": {"HSE06": 0.006, "DD-PBE0": 0.006, "r²SCAN": 0.007, "PBEsol": 0.007, "PBEsol on the mesh": 0.007}, "spin_in_its_sphere_in_HSE06": {"s": 0.005, "p": 0.003, "d": -0.004}, "isotropic_a_MHz": {"HSE06": 22.3, "DD-PBE0": 19.0, "r²SCAN": 18.1, "PBEsol": 12.4, "PBEsol on the mesh": 13.6}, "axial_b_MHz": {"HSE06": 0.12, "DD-PBE0": -0.06, "r²SCAN": -0.21, "PBEsol": -0.39, "PBEsol on the mesh": -0.39}, "principal_values_in_HSE06_MHz": [22.6, 22.3, 22.1], "axis_of_b_in_HSE06": "0.82 0.52 0.22", "quadrupole_coupling_eQVzz/h_MHz": {"HSE06": 23.4, "DD-PBE0": 22.6, "r²SCAN": 20.5, "PBEsol": 20.5, "PBEsol on the mesh": 20.5}, "η_in_HSE06": 0.17}, {"nucleus": "⁶⁹Ga", "count": 1, "place_Å": "-2.36 -2.26 -2.61", "from_the_nearest_atom_with_the_most_spin_Å": 3.18, "neighbours": "4 N at 1.93 to 2.00 Å", "spin_on_each_atom": {"HSE06": 0.012, "DD-PBE0": 0.012, "r²SCAN": 0.013, "PBEsol": 0.014, "PBEsol on the mesh": 0.014}, "spin_in_its_sphere_in_HSE06": {"s": 0.004, "p": 0.01}, "isotropic_a_MHz": {"HSE06": 17.3, "DD-PBE0": 16.4, "r²SCAN": 17.7, "PBEsol": 17.0, "PBEsol on the mesh": 16.1}, "axial_b_MHz": {"HSE06": 1.5, "DD-PBE0": 1.59, "r²SCAN": 1.68, "PBEsol": 1.9, "PBEsol on the mesh": 1.93}, "principal_values_in_HSE06_MHz": [20.3, 16.0, 15.6], "axis_of_b_in_HSE06": "0.16 0.04 0.99", "quadrupole_coupling_eQVzz/h_MHz": {"HSE06": 20.0, "DD-PBE0": 19.6, "r²SCAN": 18.2, "PBEsol": 18.2, "PBEsol on the mesh": 18.4}, "η_in_HSE06": 0.1}, {"nucleus": "⁶⁹Ga", "count": 1, "place_Å": "-3.99 -1.31 0.05", "from_the_nearest_atom_with_the_most_spin_Å": 3.19, "neighbours": "4 N at 1.93 to 1.99 Å", "spin_on_each_atom": {"HSE06": 0.013, "DD-PBE0": 0.013, "r²SCAN": 0.013, "PBEsol": 0.015, "PBEsol on the mesh": 0.015}, "spin_in_its_sphere_in_HSE06": {"s": 0.004, "p": 0.01}, "isotropic_a_MHz": {"HSE06": 16.8, "DD-PBE0": 15.7, "r²SCAN": 16.7, "PBEsol": 15.9, "PBEsol on the mesh": 16.9}, "axial_b_MHz": {"HSE06": 1.43, "DD-PBE0": 1.52, "r²SCAN": 1.63, "PBEsol": 1.86, "PBEsol on the mesh": 1.79}, "principal_values_in_HSE06_MHz": [19.6, 15.7, 15.0], "axis_of_b_in_HSE06": "0.83 -0.44 -0.34", "quadrupole_coupling_eQVzz/h_MHz": {"HSE06": 16.1, "DD-PBE0": 15.7, "r²SCAN": 14.3, "PBEsol": 14.4, "PBEsol on the mesh": 14.6}, "η_in_HSE06": 0.1}, {"nucleus": "⁶⁹Ga", "count": 1, "place_Å": "-2.44 1.42 0.04", "from_the_nearest_atom_with_the_most_spin_Å": 3.24, "neighbours": "4 N at 1.92 to 1.97 Å", "spin_on_each_atom": {"HSE06": 0.014, "DD-PBE0": 0.015, "r²SCAN": 0.015, "PBEsol": 0.017, "PBEsol on the mesh": 0.018}, "spin_in_its_sphere_in_HSE06": {"s": 0.004, "p": 0.01, "d": 0.002}, "isotropic_a_MHz": {"HSE06": 16.0, "DD-PBE0": 15.5, "r²SCAN": 16.9, "PBEsol": 16.5, "PBEsol on the mesh": 17.5}, "axial_b_MHz": {"HSE06": 1.69, "DD-PBE0": 1.79, "r²SCAN": 1.86, "PBEsol": 2.11, "PBEsol on the mesh": 2.12}, "principal_values_in_HSE06_MHz": [19.4, 14.6, 14.0], "axis_of_b_in_HSE06": "0.76 -0.52 -0.38", "quadrupole_coupling_eQVzz/h_MHz": {"HSE06": 14.8, "DD-PBE0": 14.8, "r²SCAN": 13.7, "PBEsol": 14.3, "PBEsol on the mesh": 14.4}, "η_in_HSE06": 0.54}, {"nucleus": "⁶⁹Ga", "count": 1, "place_Å": "-0.81 0.47 -2.63", "from_the_nearest_atom_with_the_most_spin_Å": 3.23, "neighbours": "4 N at 1.92 to 1.98 Å", "spin_on_each_atom": {"HSE06": 0.014, "DD-PBE0": 0.015, "r²SCAN": 0.015, "PBEsol": 0.017, "PBEsol on the mesh": 0.017}, "spin_in_its_sphere_in_HSE06": {"s": 0.004, "p": 0.011, "d": 0.001}, "isotropic_a_MHz": {"HSE06": 15.1, "DD-PBE0": 14.7, "r²SCAN": 16.2, "PBEsol": 16.1, "PBEsol on the mesh": 16.8}, "axial_b_MHz": {"HSE06": 1.82, "DD-PBE0": 1.93, "r²SCAN": 2.01, "PBEsol": 2.29, "PBEsol on the mesh": 2.27}, "principal_values_in_HSE06_MHz": [18.8, 13.5, 13.1], "axis_of_b_in_HSE06": "-0.01 -0.14 0.99", "quadrupole_coupling_eQVzz/h_MHz": {"HSE06": 18.3, "DD-PBE0": 18.2, "r²SCAN": 17.2, "PBEsol": 17.6, "PBEsol on the mesh": 17.9}, "η_in_HSE06": 0.41}, {"nucleus": "¹⁴N", "count": 2, "place_Å": "-0.77 -1.36 1.96", "from_the_nearest_atom_with_the_most_spin_Å": 1.94, "neighbours": "1 Fe at 1.94 Å and 3 Ga at 1.96 to 1.97 Å", "spin_on_each_atom": {"HSE06": 0.162, "DD-PBE0": 0.173, "r²SCAN": 0.178, "PBEsol": 0.198, "PBEsol on the mesh": 0.2}, "spin_in_its_sphere_in_HSE06": {"s": 0.011, "p": 0.098}, "isotropic_a_MHz": {"HSE06": 7.08, "DD-PBE0": 6.95, "r²SCAN": 8.44, "PBEsol": 6.31, "PBEsol on the mesh": 6.48}, "core's_part_of_a_in_HSE06_MHz": -1.85, "axial_b_MHz": {"HSE06": 1.59, "DD-PBE0": 1.61, "r²SCAN": 1.62, "PBEsol": 1.46, "PBEsol on the mesh": 1.44}, "principal_values_in_HSE06_MHz": [10.3, 6.17, 4.82], "axis_of_b_in_HSE06": "-0.03 -0.07 1.00", "quadrupole_coupling_eQVzz/h_MHz": {"HSE06": -0.79, "DD-PBE0": -0.77, "r²SCAN": -0.81, "PBEsol": -0.8, "PBEsol on the mesh": -0.77}, "η_in_HSE06": 0.79}], "agreement_between_methods": {"about": "Each is against HSE06. The overlap is 1 − Σ|s − s′|/Σ(|s| + |s′|) over all atoms, and is 1 where their spins are the same. The counts and the mean are over the shells above that have a principal value of 5 MHz or more in HSE06, and the mean is of the changes' sizes, in the principal value whose axis lies nearest to that of HSE06's largest.", "DD-PBE0": {"overlap_of_the_atoms'_spins": 0.97, "shells_with_the_same_sign_of_a": "7 of 7", "same_strongest_shell": false, "mean_change_in_the_largest_principal_value_percent": 4}, "r²SCAN": {"overlap_of_the_atoms'_spins": 0.94, "shells_with_the_same_sign_of_a": "7 of 7", "same_strongest_shell": false, "mean_change_in_the_largest_principal_value_percent": 11}, "PBEsol": {"overlap_of_the_atoms'_spins": 0.87, "shells_with_the_same_sign_of_a": "7 of 7", "same_strongest_shell": false, "mean_change_in_the_largest_principal_value_percent": 13}}, "host_crystal": {"space_group": "P6_3mc", "primitive_cell_Å": ["3.1839 0.0000 0.0000", "-1.5920 2.7574 0.0000", "0.0000 0.0000 5.1846"], "supercell_matrix": [[3, -1, 1], [-2, -3, 2], [1, -2, -2]], "nearest_image_Å": 12.6}, "run_times": ["a rough start in PBEsol or PBEsol+U, an HSE06 relaxation, and the couplings in HSE06 and then in the three other methods, and in PBEsol on a mesh, in VASP (156 atoms): 9,904 s on 32 vCPUs (Intel Xeon)."]}